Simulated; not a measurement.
{"formula": "InAl3N4", "space_group": "Cm", "property": "Seebeck coefficient against doping and temperature", "of": {"carriers": "holes"}, "method": {"name": "Boltzmann equation at a constant relaxation time, on HSE06's bands with spin–orbit coupling, as our own script fitted them to its levels and r²SCAN's", "program": "The DFT code and BoltzTraP2 26.3.1"}, "notes": ["BoltzTraP2 interpolated the bands from 299 k-points that symmetry leaves distinct, and misses further points near the edges by about 1 meV.", "Each mass is that of one parabolic band with as many holes and the same conductivity or Seebeck coefficient.", "While one sign of carrier conducts, the coefficient depends on how the relaxation time changes with energy, and not on its length. The second set of values has scattering in proportion to the density of states, which in doped crystals missed measurements by more, nearly always falling short, and sometimes had the wrong sign.", "Doping only moves the Fermi level in the static crystal's bands, which is crude at 10²¹ per cm³. Phonon drag and polarons are left out, and whether the crystal can be so doped or so heated isn't calculated.", "The remaining notes are on the crystal's structure and ground state.", "The gap in r²SCAN is typically 20 to 30% too narrow, by our tests."], "caution": "Some of these results are doubtful; see the notes after them.", "structure": {"cell": {"a": 11.774, "b": 3.202, "c": 5.575, "beta": 117.84}, "sites": [["In", "2a", 0, 0, 0], ["Al", "2a", 0.2443, 0, 0.5813], ["Al", "2a", 0.4968, 0, 0.5036], ["Al", "2a", 0.7546, 0, 0.0932], ["N", "2a", 0.2037, 0, 0.2049], ["N", "2a", 0.4232, 0, 0.734], ["N", "2a", 0.6861, 0, 0.6944], ["N", "2a", 0.9375, 0, 0.2983]], "relaxed_in": "r²SCAN", "starting_structure": "an ordered model of a disordered alloy, made by putting other elements into a structure from the Materials Project or the Crystallography Open Database and relaxing it with the learned potential PET-OMat"}, "values": {"net_doping_per_cm3": [1e+18, 1e+19, 1e+20, 1e+21], "seebeck_coefficient_microvolt_per_K": {"300 K": [633, 435, 239, 68], "600 K": [708, 510, 312, 130], "900 K": [760, 562, 364, 178]}, "seebeck_coefficient_with_scattering_by_density_of_states_microvolt_per_K": {"300 K": [591, 394, 206, 45], "600 K": [671, 473, 276, 92], "900 K": [716, 518, 321, 132]}, "seebeck_coefficient_by_axis_microvolt_per_K": {"best conducting": {"300 K": [630, 432, 237, 65], "600 K": [703, 505, 308, 124], "900 K": [750, 552, 354, 166]}, "second": {"300 K": [645, 446, 250, 72], "600 K": [714, 515, 318, 130], "900 K": [765, 567, 369, 183]}, "third": {"300 K": [635, 438, 252, 132], "600 K": [820, 623, 429, 261], "900 K": [906, 708, 510, 312]}}, "conductivity_over_relaxation_time_1e18_per_ohm_m_s": {"300 K": [0.019, 0.19, 1.9, 15], "600 K": [0.016, 0.16, 1.6, 14], "900 K": [0.014, 0.14, 1.4, 13]}, "conductivity_over_relaxation_time_by_axis_1e18_per_ohm_m_s": {"best conducting": {"300 K": [0.046, 0.46, 4.5, 35], "600 K": [0.037, 0.37, 3.7, 31], "900 K": [0.032, 0.32, 3.1, 28]}, "second": {"300 K": [0.01, 0.1, 1.0, 9.3], "600 K": [0.0093, 0.093, 0.92, 8.3], "900 K": [0.0083, 0.083, 0.82, 7.6]}, "third": {"300 K": [0.00087, 0.0087, 0.082, 0.88], "600 K": [0.0011, 0.011, 0.11, 1.5], "900 K": [0.0018, 0.018, 0.19, 2.3]}}, "fermi_level_below_the_valence_band_top_eV": {"300 K": [-0.13, -0.07, 0.0, 0.11], "600 K": [-0.31, -0.19, -0.07, 0.09], "900 K": [-0.52, -0.34, -0.15, 0.06]}, "conductivity_mass_in_electron_masses": {"300 K": [1.5, 1.5, 1.5, 1.9], "600 K": [1.8, 1.8, 1.8, 2.1], "900 K": [2.0, 2.0, 2.0, 2.2]}, "seebeck_mass_in_electron_masses": {"300 K": [3.0, 2.9, 2.9, 2.3], "600 K": [2.6, 2.6, 2.6, 2.5], "900 K": [2.6, 2.6, 2.6, 2.6]}, "highest_power_factor_over_relaxation_time_1e10_W_per_m_K2_s": {"300 K": 12, "600 K": 24, "900 K": 40}, "doping_at_that_power_factor_per_cm3": {"300 K": 2e+20, "600 K": 6e+20, "900 K": 1e+21}, "seebeck_coefficient_at_that_power_factor_microvolt_per_K": {"300 K": 170, "600 K": 166, "900 K": 178}, "gap_of_these_bands_eV": 3.5}, "ground_state": {"method": "r²SCAN", "program": "dft", "energy_above_hull_meV_per_atom": 85, "magnetic_order": "none"}, "notes_on_the_results": {"notes": ["The bands are r²SCAN's, corrected by a fit to HSE06's own levels at 73 k-points. Near the edges the fit misses a point that is left out of it by about 1 meV, on average.", "The bands have a gap of 3.50 eV, against a gap of 2.75 eV in r²SCAN with spin–orbit coupling.", "Within 0.3 eV of their top, the valence bands have maxima at Γ (one valley) and at Γ (one valley, 0.20 eV lower).", "The values without an axis are for grains of all orientations side by side. In so low a symmetry the axes are the conductivity's principal ones, which are found anew at each doping and temperature. It can conduct under 5% as well along the third as it does at best, so the coefficient there is of little use.", "The highest power factor is sought among the dopings of 10¹⁷ to 10²¹ per cm³ that give the coefficient the carriers' own sign, and leave the Fermi level within 0.5 eV of the gap. At 900 K it is still rising at one of those limits."], "on_the_method": {"known_error": "In our only tests with gaps over 1 eV in r²SCAN, on three oxides and TiCoSb, whose gaps reach 2.2 eV, it fell short of all 14 measured coefficients, typically by a third."}}, "run_times": {"this_property": ["r²SCAN+SOC single point with band energies, 4 runs (8 atoms, 96 k-points): from 8 s (bands at 47 k-points) to 15 s (bands at 155 k-points) on 16 vCPUs (AMD EPYC), summing to 43 s.", "r²SCAN+SOC single point with band energies (8 atoms, 96 k-points, bands at 9 k-points): 12 s on 4 vCPUs (AMD EPYC).", "Gaussian-process model of a hybrid's correction to the bands, 3 runs: 2 to 3 s each on 4 vCPUs (AMD EPYC), summing to 7 s.", "HSE06+SOC single point with band energies, 2 runs (8 atoms, 72 k-points, light settings): 51 s (bands at 20 k-points) and 60 s (bands at 28 k-points) on 16 vCPUs (AMD EPYC).", "BoltzTraP2, band interpolation and Boltzmann transport (8 atoms, 10 bands, 299 irreducible k-points): 9 s on 4 vCPUs (AMD EPYC).", "BoltzTraP2, band interpolation and search for valleys (8 atoms, 10 bands, 299 irreducible k-points): 9 s on 4 vCPUs (AMD EPYC).", "Together these used 44 vCPU-minutes."]}}